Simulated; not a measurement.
{"formula": "TiBiSb", "space_group": "Fmmm", "property": "electric field gradients and quadrupole couplings", "method": {"name": "r²SCAN", "program": "dft", "known_error": "In our tests on 74 crystals, 83 quadrupole couplings of various elements lay typically 10% from the measured ones, and within 25% four times in five, though small ones can be far off."}, "notes": ["The gradients are for atoms at rest. Vzz is the tensor's principal value of largest size. A coupling is the size of eQVzz/h, for the isotope's tabulated quadrupole moment Q (Stone, IAEA, INDC(NDS)-0833, 2021, and for Bi arXiv:2503.19488). The gradients are calculated with harder PAW data than usual, which can change the gradients at elements other than Bi by about a tenth.", "Spin–orbit coupling is left out, which can move the gradients at and beside Bi and Sb. In our tests it moved some heavy elements' by next to nothing, and Bi's in Bi₂Se₃ by over half."], "caution": "Some of these results are doubtful; see the notes after them.", "values": {"sites": {"Ti": {"Vzz_1e21_V_per_m2": -2.72, "asymmetry": 0.1, "isotope": "49Ti", "quadrupole_coupling_size_MHz": 16.2, "highest_NQR_line_MHz": 3.48}, "Bi": {"Vzz_1e21_V_per_m2": -49.7, "asymmetry": 0.02, "Vzz_axis": "along c", "isotope": "209Bi", "quadrupole_coupling_size_MHz": 507, "highest_NQR_line_MHz": 84.5}, "Sb": {"Vzz_1e21_V_per_m2": -19.6, "asymmetry": 0.82, "isotope": "121Sb", "quadrupole_coupling_size_MHz": 257, "highest_NQR_line_MHz": 70.0}}}, "structure": {"cell": {"a": 5.86, "b": 9.566, "c": 9.825}, "sites": [["Ti", "8f", 0.25, 0.25, 0.25], ["Bi", "8h", 0, 0.1568, 0], ["Sb", "8i", 0, 0, 0.3478]], "relaxed_in": "r²SCAN", "starting_structure": "a calculated one from the Open Quantum Materials Database"}, "ground_state": {"method": "r²SCAN", "program": "dft", "energy_above_hull_meV_per_atom": 103, "magnetic_order": "none"}, "notes_on_the_results": {"notes": ["By Löwdin's projections, Bi's p orbital along the axis of Vzz holds 1.27 electrons, and the two across it 1.04 each on average. These counts move charge from anions to cations, so they compare only between sites with like neighbours, and to about 0.03 electron. In our tests such counts followed large changes of a gradient, but not always those of about 10%.", "At Ti and Sb, a coarser mesh of k-points may change the gradient by up to a quarter, or by 0.04 × 10²¹ V/m² where it is small.", "Where the asymmetry is near 1, Vzz's sign and axis say little."]}, "run_times": {"this_property": ["r²SCAN single point with electric field gradients (6 atoms, 2,880 k-points, 800 eV cutoff): 40 s on 16 vCPUs (Intel Xeon).", "r²SCAN single point with electric field gradients (6 atoms, 1,372 k-points, 800 eV cutoff): 1.7 min on 4 vCPUs (Intel Xeon).", "r²SCAN single point (6 atoms, 9×9×9 k-mesh): 30 s on 4 vCPUs (Intel Xeon).", "Together these used 20 vCPU-minutes."]}}